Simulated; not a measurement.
{"formula": "Ca(HSeO3)2·H2O", "space_group": "P-1", "property": "band gap under pressure", "method": {"name": "r²SCAN, from cells of slightly less and more volume with the shape and atoms relaxed, at 0 K", "program": "dft", "known_error": "In our tests of r²SCAN on nine mostly stiff crystals without moments, the gap's dE/d ln V was on average 1.0 eV from the measured one and its dE/dP 7 meV per GPa, though a soft crystal's error per GPa can be many times that."}, "notes": ["The remaining notes are on the crystal's structure and ground state.", "The gap in r²SCAN is typically 20 to 30% too narrow, by our tests."], "caution": "Some of these results are doubtful; see the notes after them.", "values": {"gap_slope_with_pressure_meV_per_GPa": -28.4, "gap_slope_with_log_volume_eV": 0.92, "least_direct_gap_slope_with_log_volume_eV": 0.63, "hydrostatic_bulk_modulus_GPa": 32.3}, "structure": {"cell": {"a": 6.736, "b": 6.946, "c": 7.387, "alpha": 71.78, "beta": 89.44, "gamma": 88.43}, "sites": [["Ca", "2i", 0.1213, 0.2724, 0.4255], ["H", "2i", 0.0139, 0.0438, 0.1546], ["H", "2i", 0.2937, 0.7116, 0.0133], ["H", "2i", 0.3266, 0.9308, 0.8831], ["H", "2i", 0.4658, 0.7404, 0.763], ["Se", "2i", 0.1364, 0.3204, 0.9001], ["Se", "2i", 0.3438, 0.7529, 0.4617], ["O", "2i", 0.0938, 0.579, 0.1493], ["O", "2i", 0.1076, 0.1573, 0.1414], ["O", "2i", 0.1442, 0.1429, 0.7859], ["O", "2i", 0.1904, 0.9155, 0.5214], ["O", "2i", 0.2079, 0.5442, 0.543], ["O", "2i", 0.3953, 0.7989, 0.9346], ["O", "2i", 0.4731, 0.2894, 0.3549]], "relaxed_in": "r²SCAN", "starting_structure": "a calculated one from the Materials Project"}, "ground_state": {"method": "r²SCAN", "program": "dft", "energy_above_hull_meV_per_atom": 0, "band_gap_eV": 4.8, "magnetic_order": "none"}, "notes_on_the_results": {"notes": ["With 2% less and more volume (steps of 0.02 in ln V), and the shape and atoms relaxed, the pressure changes by +0.67 and −0.62 GPa, which is a bulk modulus of 32.3 GPa. Each 1% of volume changes a by 0.41%, b by 0.26% and c by 0.29%, and the angles too.", "The r²SCAN gap changes by −20 meV when squeezed and by +17 meV when stretched, so dE/d ln V is 0.92 eV and dE/dP is −28.4 meV per GPa.", "The least direct gap changes by −14 meV when squeezed and by +11 meV when stretched, so its dE/d ln V is 0.63 eV and its dE/dP is −19.6 meV per GPa.", "A slope of under 1 eV in the volume is within the method's error, so even its sign is unsure."]}, "run_times": {"this_property": ["r²SCAN relaxation in a fixed cell, 11 runs (28 atoms, 120 k-points): from 18 s (2 steps) to 57 s (8 steps) on 16 vCPUs (AMD EPYC), summing to 6.6 min.", "r²SCAN single point with band energies, 3 runs (28 atoms, 36 k-points, bands at 86 k-points): 15 to 16 s each on 16 vCPUs (AMD EPYC), summing to 46 s.", "Together these used 2.0 vCPU-hours."]}}